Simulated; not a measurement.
{"defect": "a vacancy of O", "passivant": "Cl", "place": "0.7 Å into the monoclinic HfO₂ from interface 1, monoclinic HfO₂(001) under amorphous SiO₂", "stack": "monoclinic HfO₂(001) on amorphous SiO₂", "series": ["the passivants of one O vacancy (at O191, a vacancy of O) in a stack of monoclinic HfO₂(001) on amorphous SiO₂, by the passivant"], "model": "The clean cell has 267 atoms and is 11.5 × 11.6 Å in the plane. It repeats 13 Å of monoclinic HfO₂ and 14 Å of amorphous SiO₂, with no vacuum. The periodic stack has 13 Å of monoclinic HfO₂(001), at its own lattice, and 14 Å of amorphous SiO₂, with two abrupt interfaces and no hydrogen. The glass was melted and quenched between the crystal's faces, with springs to keep the crystal whole, on the learned potential NEP89, and then annealed on the learned potential PET-MAD, while a restraint kept the layers from polarising along the normal. This one was chosen from 8 that r²SCAN relaxed, by their energies, gaps, built-in fields and odd coordinations. r²SCAN aged it by keeping whichever of 377 local disturbances lowered it, and relaxed its atoms and its period. It is one model of many possible local structures.", "method": "Plane-wave PAW DFT in our DFT code, with waves that fade out about a cutoff of 510 eV and end at 561, the one k-point (¼, ¼, ¼) and 0.01 eV of Gaussian smearing. The meta-GGA r²SCAN and the screened hybrid HSE06 each relaxed all the atoms, at a fixed lattice. The learned potential PET-MAD, which knows no charge, relaxed 34 starts of the bare defect and 44 with the passivant, and proposed their forms. Rough neutral single points, and then the relaxed states' orbitals, suggested which charges could be stable with the Fermi level between about -0.5 and 6.9 eV on HSE06's scale below. No charge past ±4 was tried, nor past ±2 in a cell that differs from the clean one only by an O atom or an added H. r²SCAN relaxed the likeliest forms, and any that were built by rule, with the charge +2, +1 or 0 when bare and +4, +3, +2, +1, 0, −1, −2 or −3 with the passivant. In each charge that the bare defect or the passivated one held, it also relaxed any new form among the lowest two that another learned potential found from those forms and 32 or more distortions. For the bare and the passivated defect that search had two rounds, whose starts and forms are counted together, repeats included. The second had more and other distortions, and handed up to twice as many forms to r²SCAN. HSE06 relaxed the lowest of them, and further starts. Each charge's lowest state was then solved again with a free spin and a search for lower electronic states. A charge counts only if it stays at the defect, and its periodic images are removed by this study's own solution of Komsa and Pasquarello's model for layered dielectrics. The single points are only of the charges that HSE06 holds. So small a cell can't show a shallow level. A layer's band edges are calculated apart, in the same functional on a k-mesh, and lined up by the potential at its inner atoms. They are the bulk material's, and lack a thin layer's confinement, though a monolayer's are those of the lone sheet. A crystal's have r²SCAN's shift from spin–orbit coupling, which nothing else has, and a glass's lie in the tails of its bands. No energy has vibrations or temperature.", "known_errors": "Against 10 measured activation energies of H₂'s reaction with dangling bonds and of the H's loss, with zero-point terms, HSE06 was 0.35 eV off on average (16% of their size). That missed our marks, but beat predicting no change between like cases. The others' mean misses were: HISS 0.36 eV (17%), r²SCAN 0.39 eV (18%). At the Si and Ge of a channel, its barriers counted from H₂ in the gas were on average 0.33 eV too low (21%), and its energies to free an H atom 0.48 eV too high (18%). Some of the measured barriers count from H₂ dissolved in the oxide, which could move that first error by 0.1 eV (6%) either way. Those are all in Si, SiGe, SiC or SiO₂, and no other material's, passivant's or step's energy was checked. r²SCAN's anharmonic X–H stretches were on average 2.6% from 12 measured ones, some of them on free surfaces. That failed our check, as it did no better between like cases than predicting no change. Against 10 measured levels of dangling bonds at Si and SiC under SiO₂, HSE06 was 0.58 eV off on average (28% of the gap). That failed our check, as it did no better between like cases than predicting no change. On Si its +1/0 levels were on average 0.31 eV too low (28%), and its 0/−1 levels 0.13 eV too high (12%). On SiC those of a C adatom over a second-layer C, which may not be the measured centre, were 2.01 eV too high (62%). Against 46 measured levels of main-group defects in bulk crystals, placed in the middle of such stacks' channels, HSE06 gave a value for 43, and was 0.13 eV off on average (7% of the gap). That missed our marks, but beat predicting no change between like cases. Against 24 measured levels of transition metals placed likewise, HSE06 was 0.18 eV off on average (13% of the gap). That passed our check. Against 9 measured levels in insulators, which are less surely assigned, HSE06 gave a value for 7, and was 0.54 eV off on average (8% of the insulator's calculated gap), mostly too low. That missed our marks, but beat predicting no change between like cases. Against 36 measured valence offsets at insulators, HSE06 was 0.73 eV off on average (36% of their size), mostly too low. That missed our marks, but beat predicting no change between like cases. HSE06's isotropic hyperfine couplings were a median of 22% from 9 measured ones. That missed our marks, but beat predicting no change between like cases. This stack's HSE06 barrier for holes from monoclinic HfO₂ into amorphous SiO₂, as a mean over its interfaces, is 0.44 eV (43%) under the median of 2 laboratories' measurements. A 4×4 k-mesh moved r²SCAN's formation energies of seven defects by up to 0.03 eV (about 1%) in a stack on Si that is 12 Å wide, and a Si vacancy's by 0.18 eV (about 5%) in one of 11 Å. The search for forms had one round unless the method says two, and it can miss a lower one, above all in a glass. After one round, a harder search put some charge over 0.1 eV lower in r²SCAN in 18 of 70 random defects, by 0.55 eV on average (19% of those formation energies) and up to 1.3. After two, a third round did so in 8 of 50 others, by 0.47 eV on average (23% of those formation energies) and up to 1.0. A state with fewer than two unpaired electrons had our DFT code's light search for lower electronic states, and its standard one lowered none of 180 such states. In 139 defects, VASP's r²SCAN levels on the same structures differed by 0.02 eV on average (0.8% of the first layer's HSE06 gap). In 73 cases drawn at random, a wider search from another seed found a passivated form over 0.1 eV lower in r²SCAN for 21, by up to 3.44 eV (74% of its binding energy). In 69 cases, VASP's r²SCAN binding energy on the same structures differed by 0.03 eV on average (0.5%).", "notes": ["In HSE06's charge +1 the passivated vacancy has moved or spread, by the test that the bare one has. Such a charge's energies and levels include that rearrangement."], "conventions": "Edges, levels and orbitals count from each functional's own valence edge of monoclinic HfO₂, where that layer comes nearest to the bare defect. A built-in field makes that edge vary with depth, which moves any energy that changes the charge. A binding energy is what it takes to remove the passivant, and a reaction energy is negative where passivation gives energy off. An energy at an edge or at mid-gap has the Fermi level there in monoclinic HfO₂, and each defect in its lowest held charge. Atoms keep their numbers in the clean stack, added ones follow those, and z runs across the layers. Each near atom is at its periodic image nearest the defect, so a bond may cross the cell's edge. An IAO charge is an atom's charge in our DFT code's intrinsic atomic orbitals.", "band_edges_eV": {"HSE06": {"monoclinic HfO₂": {"valence": 0.0, "conduction": 5.68}, "amorphous SiO₂": {"valence": -0.54, "conduction": 6.93}}, "HISS": {"monoclinic HfO₂": {"valence": 0.0, "conduction": 6.51}, "amorphous SiO₂": {"valence": -0.62, "conduction": 7.92}}, "TASK": {"monoclinic HfO₂": {"valence": 0.0, "conduction": 5.51}, "amorphous SiO₂": {"valence": -0.47, "conduction": 8.02}}, "r²SCAN": {"monoclinic HfO₂": {"valence": 0.0, "conduction": 4.58}, "amorphous SiO₂": {"valence": -0.45, "conduction": 5.91}}, "G₀W₀ from HSE06, in the bulk crystal, on HSE06's scale, with no like correction to the defect's levels": {"known_error": "G₀W₀'s edges aren't shown to be better than the hybrids'. It has no vertex terms or vibrations, its gap of Si is 1.41 eV, or 26% over the 1.12 measured at room temperature, and a start from r²SCAN made seven crystals' gaps 6 to 15% narrower.", "monoclinic HfO₂": {"valence": -0.84, "conduction": 5.76}}}, "binding_energy_eV": {"against a free Cl atom": {"with both in charge +1": {"HSE06": 2.89, "HISS": 3.02, "r²SCAN": 3.07}, "with both in charge 0": {"HSE06": 2.19, "HISS": 2.21, "r²SCAN": 2.47}, "at the valence edge": {"HSE06": -1.02, "HISS": -1.45, "r²SCAN": -0.06}, "at mid-gap": {"HSE06": 1.82, "HISS": 1.81, "r²SCAN": 2.23}, "at the conduction edge": {"HSE06": 2.46, "HISS": 2.53, "r²SCAN": 2.47}}}, "reaction_energy_at_mid-gap_eV": {"exchanging atoms with Cl₂ molecules": {"HSE06": -0.51, "HISS": -0.6, "r²SCAN": -0.94}, "from HCl, giving off 1/2 H₂": {"HSE06": 0.47, "HISS": 0.42, "r²SCAN": 0.03}}, "effect on the gap of monoclinic HfO₂": {"bare, it has a deep level in the gap; with the passivant, it has a deep level in the gap": ["HSE06", "HISS", "TASK", "r²SCAN"]}, "lowest_held_charges_as_the_Fermi_level_rises_through_that_gap": {"bare": {"HSE06": ["+2", "+1", "0"], "HISS": ["+2", "+1", "0"], "TASK": ["+2", "+1", "0"], "r²SCAN": ["+2", "+1", "0"]}, "passivated": {"HSE06": ["+1", "0", "−1"], "HISS": ["+1", "0", "−1"], "TASK": ["+1", "0", "−1"], "r²SCAN": ["+1", "0"]}}, "charge_transition_levels_eV": {"bare": {"+2/+1": {"HSE06": 3.91, "HISS": 4.47, "TASK": 3.54, "r²SCAN": 3.13}, "+1/0": {"HSE06": 4.51, "HISS": 5.15, "TASK": 4.19, "r²SCAN": 3.8}}, "passivated": {"+1/0": {"HSE06": 5.21, "HISS": 5.96, "TASK": 4.4, "r²SCAN": 4.4}, "0/−1": {"HSE06": 5.41, "HISS": 6.19, "TASK": 5.15}}}, "agreement_of_the_functionals": {"spread_of_the_binding_energy_at_mid-gap": "0.42 eV, or 23% of HSE06's binding energy", "all_give_the_reaction_with_the_elements_one_sign": true}, "bare_at_mid-gap_in_HSE06": [{"charge": "+2", "net_spin_moment_mu_B": 0, "atoms": [{"atom": "Hf44", "bonds_angstrom": {"O121": 2.043, "O104": 2.046, "O97": 2.054, "O118": 2.08, "O135": 2.115, "O149": 2.172}, "iao_charge": 1.58, "iao_charge_in_the_clean_stack": 1.54}, {"atom": "Hf49", "bonds_angstrom": {"O124": 1.923, "O141": 2.015, "O114": 2.037, "O108": 2.096, "O244": 2.182}, "iao_charge": 1.6, "iao_charge_in_the_clean_stack": 1.58}], "distances_across_the_defect_angstrom": {"Hf44–Hf49": 4.09}, "largest_move_of_a_host_atom_angstrom": {"within 5 Å": 0.47, "beyond": 0.18}, "localised_orbitals": [{"eV": 4.91, "spin": "both", "filling": 0.0, "share_on_the_near_atoms": 0.74, "largest_shares": {"Hf49": 0.26, "Hf44": 0.17, "O244": 0.06, "O149": 0.05}}], "included_correction_for_periodic_images_eV": 0.22}], "passivated_in_HSE06": [{"charge": "+1", "net_spin_moment_mu_B": 0, "atoms": [{"atom": "Cl268", "bonds_angstrom": {"Hf44": 2.385, "Hf49": 2.595}, "bond_angles_degrees": [113.5], "iao_charge": -0.21}, {"atom": "Hf44", "bonds_angstrom": {"O121": 1.959, "O104": 2.025, "O97": 2.035, "O135": 2.104, "O118": 2.107, "Cl268": 2.385}, "iao_charge": 1.44, "iao_charge_in_the_clean_stack": 1.54}, {"atom": "O149", "bonds_angstrom": {"Si161": 1.58, "Hf46": 2.008}, "bond_angles_degrees": [100.8], "iao_charge": -0.86, "iao_charge_in_the_clean_stack": -0.86}, {"atom": "O146", "bonds_angstrom": {"Si184": 1.662, "Si157": 1.842, "Hf49": 2.446}, "bond_angles_degrees": [88.6, 90.0, 151.8], "iao_charge": -0.94, "iao_charge_in_the_clean_stack": -0.93}, {"atom": "Si161", "bonds_angstrom": {"O149": 1.58, "O211": 1.603, "O267": 1.603, "O249": 1.7}, "bond_angles_degrees": [95.8, 104.0, 105.7, 108.7, 116.5, 126.8], "iao_charge": 1.76, "iao_charge_in_the_clean_stack": 1.78}], "new_bonds_angstrom": {"Hf44–Cl268": 2.39, "Hf49–O146": 2.45, "Hf49–Cl268": 2.59, "O133–Si171": 1.93, "O146–Si157": 1.84, "Si161–O249": 1.7}, "broken_bonds_angstrom": {"Hf44–O149": 3.83, "O146–Si161": 3.33}, "largest_move_of_a_host_atom_angstrom": {"within 5 Å": 1.45, "beyond": 1.11}, "included_correction_for_periodic_images_eV": 0.03, "near_atoms_angstrom": {"Cl268": [-0.16, 0.16, 0.17], "Hf49": [1.34, -1.84, -0.51], "Hf44": [0.0, 2.02, -1.32], "O124": [-0.37, -2.27, -1.39], "O244": [2.66, -0.44, 0.58], "O146": [-0.2, -2.45, 1.28], "O242": [1.16, 0.48, 2.57], "O249": [-2.67, -1.14, 0.53], "O97": [0.31, 0.77, -2.89], "Si189": [2.47, 0.75, 1.7], "O118": [-1.98, 1.59, -1.9], "O267": [-1.3, -0.09, 2.93], "Si161": [-2.56, -0.19, 1.94], "O149": [-2.75, 1.2, 1.22], "O121": [1.95, 2.1, -1.51], "O114": [2.56, -0.86, -1.92], "Hf46": [-3.25, 0.6, -0.63], "O248": [2.34, 2.27, 1.01], "O135": [0.1, 3.43, 0.24], "Si184": [-0.54, -2.78, 2.87], "Si157": [0.24, -4.23, 1.06], "O104": [-0.41, 3.73, -2.32], "O211": [-3.78, -0.7, 2.85]}}, {"charge": "0", "net_spin_moment_mu_B": 1, "atoms": [{"atom": "Cl268", "bonds_angstrom": {"Hf44": 2.381, "Hf49": 2.491}, "bond_angles_degrees": [117.3], "iao_charge": -0.19}, {"atom": "Hf49", "bonds_angstrom": {"O114": 2.036, "O141": 2.077, "O124": 2.091, "O244": 2.192, "O108": 2.192, "Cl268": 2.491}, "iao_charge": 1.3, "iao_charge_in_the_clean_stack": 1.58}, {"atom": "Hf44", "bonds_angstrom": {"O121": 1.975, "O97": 2.031, "O104": 2.04, "O118": 2.076, "O135": 2.12, "Cl268": 2.381}, "iao_charge": 1.43, "iao_charge_in_the_clean_stack": 1.54}, {"atom": "O149", "bonds_angstrom": {"Si161": 1.579, "Hf46": 2.043}, "bond_angles_degrees": [120.8], "iao_charge": -0.89, "iao_charge_in_the_clean_stack": -0.86}], "new_bonds_angstrom": {"Hf44–Cl268": 2.38, "Hf49–Cl268": 2.49, "O133–Si171": 2.07}, "broken_bonds_angstrom": {"Hf44–O149": 3.5}, "largest_move_of_a_host_atom_angstrom": {"within 5 Å": 0.76, "beyond": 0.83}, "hirshfeld_spins": {"Hf49": 0.39, "Hf42": 0.23}, "hyperfine_couplings_MHz": [{"atom": "Hf49", "isotope": "Hf-177", "isotropic": 126.1, "principal_values": [109.1, 115.7, 153.6]}, {"atom": "Hf42", "isotope": "Hf-177", "isotropic": 52.7, "principal_values": [42.9, 45.3, 69.8]}, {"atom": "O114", "isotope": "O-17", "isotropic": -15.4, "principal_values": [-26.7, -9.8, -9.5]}, {"atom": "O108", "isotope": "O-17", "isotropic": -8.4, "principal_values": [-18.0, -4.1, -3.2]}], "localised_orbitals": [{"eV": 4.28, "spin": "up", "filling": 1.0, "share_on_the_near_atoms": 0.51, "largest_shares": {"Hf49": 0.32, "Hf42": 0.17, "O114": 0.08, "O241": 0.07}}], "included_correction_for_periodic_images_eV": 0.0}, {"charge": "−1", "net_spin_moment_mu_B": 0, "atoms": [{"atom": "Cl268", "bonds_angstrom": {"Hf44": 2.377, "Hf49": 2.525}, "bond_angles_degrees": [118.4], "iao_charge": -0.2}, {"atom": "Hf42", "bonds_angstrom": {"O241": 1.904, "O92": 2.097, "O122": 2.126, "O233": 2.24, "O244": 2.24, "O109": 2.708}, "iao_charge": 1.32, "iao_charge_in_the_clean_stack": 1.53}, {"atom": "O114", "bonds_angstrom": {"Hf49": 2.005, "Hf38": 2.057, "Hf33": 2.174}, "bond_angles_degrees": [97.9, 106.3, 155.8], "iao_charge": -0.74, "iao_charge_in_the_clean_stack": -0.78}, {"atom": "Hf44", "bonds_angstrom": {"O121": 1.969, "O97": 2.02, "O104": 2.047, "O118": 2.08, "O135": 2.119, "Cl268": 2.377}, "iao_charge": 1.42, "iao_charge_in_the_clean_stack": 1.54}, {"atom": "O149", "bonds_angstrom": {"Si161": 1.575, "Hf46": 2.051}, "bond_angles_degrees": [119.8], "iao_charge": -0.89, "iao_charge_in_the_clean_stack": -0.86}], "new_bonds_angstrom": {"Hf44–Cl268": 2.38, "Hf49–Cl268": 2.52, "O133–Si171": 1.99}, "broken_bonds_angstrom": {"Hf42–O114": 2.86, "Hf44–O149": 3.5}, "largest_move_of_a_host_atom_angstrom": {"within 5 Å": 0.76, "beyond": 0.9}, "localised_orbitals": [{"eV": 4.62, "spin": "both", "filling": 1.0, "share_on_the_near_atoms": 0.41, "largest_shares": {"Hf49": 0.26, "Hf42": 0.21, "Hf33": 0.1, "O114": 0.07}}], "included_correction_for_periodic_images_eV": 0.02}], "higher_forms_with_the_passivant": {"charge +1": {"HSE06": [{"eV_higher": 0.07, "net_spin_moment_mu_B": 0, "new_bonds_angstrom": {"Hf44–Cl268": 2.39, "Hf49–Cl268": 2.46}, "broken_bonds_angstrom": {"Hf44–O149": 3.37}}], "r²SCAN": [{"eV_higher": 0.07, "net_spin_moment_mu_B": 0, "new_bonds_angstrom": {"Hf44–Cl268": 2.39, "Hf49–Cl268": 2.46}, "broken_bonds_angstrom": {"Hf44–O149": 3.35}}, {"eV_higher": 0.29, "net_spin_moment_mu_B": 0, "new_bonds_angstrom": {"Hf44–Cl268": 2.39, "Hf45–O146": 2.66, "Hf49–Cl268": 2.5, "O133–Si171": 2.02, "Si161–O249": 1.85}, "broken_bonds_angstrom": {"Hf44–O149": 3.58}}]}, "charge 0": {"r²SCAN": [{"eV_higher": 0.2, "net_spin_moment_mu_B": 1, "new_bonds_angstrom": {"Hf44–Cl268": 2.38, "Hf49–Cl268": 2.42}, "broken_bonds_angstrom": {"Hf44–O149": 3.06, "Hf50–O255": 2.99}}]}}, "charges_tried_and_not_held_with_the_passivant": {"r²SCAN": {"+4": "a hole lay in the stack's own filled states, wholly or in part", "+3": "a hole lay in the stack's own filled states, wholly or in part", "+2": "the charge or a change of bonds went elsewhere in the stack", "−1": "an electron lay in the stack's own empty states, wholly or in part", "−2": "an electron lay in the stack's own empty states, wholly or in part", "−3": "an electron lay in the stack's own empty states, wholly or in part"}}, "run_times": ["r²SCAN relaxation in our DFT code, 31 runs (266 to 267 atoms): 122 to 4,527 s each on 16 vCPUs (AMD EPYC, Intel Xeon, Intel Xeon 6975P-C).", "search of the defect's forms with the learned potential PET-MAD, 4 runs (266 to 267 atoms): 150 to 326 s each on 16 vCPUs (AMD EPYC).", "r²SCAN single point with a search for lower states in our DFT code, 6 runs (266 to 267 atoms): 174 to 608 s each on 32 vCPUs (AMD EPYC, Intel Xeon).", "r²SCAN rough single points on the proposed forms in our DFT code, 3 runs (266 to 267 atoms): 48 to 284 s each on 16 vCPUs (AMD EPYC, AMD EPYC 9R45, Intel Xeon 6975P-C).", "relaxations with a learned potential, and not DFT, 10 runs (266 to 267 atoms): 4 to 15 s each on one shared H100.", "HSE06 relaxation in our DFT code, 9 runs (266 to 267 atoms): 339 to 4,520 s each on 32 vCPUs (AMD EPYC, Intel Xeon).", "HSE06 single point with a search for lower states in our DFT code, 3 runs (266 to 267 atoms): 61 to 67 s each on one H200.", "HSE06 single point with a search for lower states in our DFT code (266 atoms): 68 s on one H100.", "HISS single point with a search for lower states in our DFT code, 3 runs (266 to 267 atoms): 87 to 106 s each on one H200.", "HISS single point with a search for lower states in our DFT code (266 atoms): 79 s on one H100.", "TASK single point with a search for lower states in our DFT code, 6 runs (266 to 267 atoms): 181 to 1,550 s each on 32 vCPUs (AMD EPYC, Intel Xeon).", "TASK single point with a search for lower states in our DFT code (267 atoms): 20 s on one H200.", "HSE06 single point with a search for lower states in our DFT code, 3 runs (267 atoms): 1,354 to 3,159 s each on 32 vCPUs (AMD EPYC, AMD EPYC 9755, Intel Xeon).", "HISS single point with a search for lower states in our DFT code, 3 runs (267 atoms): 1,600 to 3,621 s each on 32 vCPUs (AMD EPYC, Intel Xeon)."]}